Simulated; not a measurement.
{"material": "amorphous Zr₀.₈Ta₀.₂O₂.₁ on monolayer WSe₂", "family": "amorphous insulators on monolayer channels", "design": {"channel": "WSe2", "host": "Zr", "guest": "Ta", "share": 0.2, "nitrogen": 0}, "what": "one periodic stack of amorphous Zr₀.₈Ta₀.₂O₂.₁ and monolayer WSe₂, with two interfaces", "formula": "Ta8W12Zr32H8O88Se24", "method": "A stack is periodic, with one perfect trigonal prismatic sheet of 12 formula units between the two faces of a film of the insulator. The film was melted and quenched alone by the learned potential PET-MAD, with every mass set to 25 u, and four hydrogens on each face, which extra anions balance (two H₂O in an oxide). Restraints kept it within 21 Å, the anions apart, and each hydrogen on an anion near its face. That potential, with D3's dispersion, laid the sheet on the film and set the stack's height. Then r²SCAN+rVV10 relaxed its atoms for up to about eight steps at Γ, and r²SCAN at one other k-point lined up the sheet and the film's middle by the potentials at their atoms. The insulator's edges are medians over 6 cells of the glass alone, which PET-MAD quenched and r²SCAN relaxed. They are from PBE0 with 1/ε∞ of exact exchange, in one snapshot of PET-MAD's zero-point and 300 K vibrations. The sheet is cut from the 2H crystal, as r²SCAN+rVV10 relaxes that. Its edges are the free sheet's in HSE06, each moved as spin–orbit coupling moves r²SCAN's. The code is our DFT code, but for the crystal, the spin–orbit shifts and the glass's ε∞, which are VASP's.", "check_against_measurements": {"summary": "This method failed its check, against 20 barriers for holes by photoemission on MoS₂ and WS₂ of one or more layers. A change of insulator was 1.31 eV off (root mean square), where 0.5 was allowed and predicting no change gives 1.28. The values were 1.0 eV off, and the worst, one each of TiO₂ and ZnO, 2.5 eV. Three changes of channel on silica were 0.95 eV off, against 0.57. Six conduction edges by internal photoemission were from 0.4 eV too low to 1.4 eV too high. These figures are from before hydrogen was tethered to the anions in the melt. The channel's gap, which the barrier for electrons subtracts, is unchecked, as are the density, the permittivity and the bonds.", "properties": {}}, "caveats": ["The barriers rest on the dipoles of the film's faces, which the potential and the assumed amount of hydrogen set, and the standard errors leave that out. The potential feels no long-range field, and nothing keeps a film unpolarised. So a stack's barriers are for the film's middle, between faces whose own can differ by 2 eV. An insulator that is grown on a sheet may meet it quite differently, and its screening of the sheet's gap isn't included.", "A stack has a gap if r²SCAN gives it over 0.3 eV at its one k-point. The others are averaged in, and the mean is unsound if they are the majority.", "By our own rule, a cell is partly crystallised if its cations' strongest Bragg peak is over half a perfect crystal's. Glassy ones have 0.15 to 0.4 of it, and some lie between.", "The hybrid's gaps of these glasses can miss those of real films by about 2 eV either way. Silica's is 9.9 eV against a measured 8.9 (Afanas'ev and Stesmans, 2000).", "The quick quench leaves defects in some films, such as molecules of water, or silicon with under four anions."], "this_stack": {"electron_barrier_ev": 0.919, "hole_barrier_ev": 2.869, "r2scan_gap_at_one_k_point_ev": 2.296}, "mean_of_all_stacks": {"electron_barrier_ev": 0.844, "hole_barrier_ev": 2.943, "percent_with_a_gap": 100.0}, "partly_crystallised": false, "strongest_bragg_peak_of_the_cations": 0.289, "closest_pair_across_without_hydrogen": {"atoms": "Se–O", "angstrom": 3.01}, "hydrogens_on_no_anion": 0, "oxygens_with_two_or_more_hydrogens": 1, "quench_ps": 13.8, "structure_from_learned_potential": {"lattice_angstrom": [[11.424, 0.0, 0.0], [-5.712, 9.894, 0.0], [0.0, 0.0, 25.685]], "sites_fractional": [["W", 0.1408, 0.641, 0.0561], ["Se", 0.8089, 0.3093, 0.9929], ["Se", 0.8086, 0.309, 0.122], ["W", 0.3071, 0.975, 0.0564], ["Se", 0.9744, 0.6422, 0.9918], ["Se", 0.9761, 0.6426, 0.1218], ["W", 0.1422, 0.1423, 0.0571], ["Se", 0.8085, 0.8084, 0.9929], ["Se", 0.8094, 0.8088, 0.1225], ["W", 0.3088, 0.4753, 0.0572], ["Se", 0.9747, 0.1417, 0.9928], ["Se", 0.976, 0.1427, 0.1221], ["W", 0.4741, 0.807, 0.0573], ["Se", 0.1423, 0.4745, 0.9919], ["Se", 0.1424, 0.4764, 0.1218], ["W", 0.4754, 0.3096, 0.0574], ["Se", 0.1412, 0.9754, 0.9918], ["Se", 0.1424, 0.976, 0.1217], ["W", 0.6421, 0.6418, 0.0577], ["Se", 0.3091, 0.309, 0.9923], ["Se", 0.3086, 0.3088, 0.1221], ["W", 0.809, 0.9749, 0.0579], ["Se", 0.4759, 0.6417, 0.9926], ["Se", 0.4749, 0.6417, 0.1224], ["W", 0.6423, 0.1421, 0.0575], ["Se", 0.3087, 0.8083, 0.9917], ["Se", 0.306, 0.8077, 0.1199], ["W", 0.8089, 0.4763, 0.0573], ["Se", 0.4757, 0.1423, 0.993], ["Se", 0.4744, 0.1412, 0.1215], ["W", 0.9755, 0.8089, 0.0571], ["Se", 0.6424, 0.4761, 0.9926], ["Se", 0.642, 0.4752, 0.1224], ["W", 0.976, 0.3093, 0.0573], ["Se", 0.6412, 0.9733, 0.9938], ["Se", 0.641, 0.9748, 0.1222], ["Zr", 0.0935, 0.7599, 0.7893], ["Zr", 0.4886, 0.337, 0.5538], ["O", 0.5394, 0.5376, 0.3995], ["O", 0.1789, 0.9653, 0.5156], ["O", 0.3095, 0.5813, 0.417], ["O", 0.6084, 0.968, 0.3901], ["O", 0.3455, 0.7383, 0.6538], ["O", 0.917, 0.2162, 0.6536], ["Ta", 0.7932, 0.7219, 0.8303], ["Zr", 0.4382, 0.2363, 0.3135], ["O", 0.0019, 0.3661, 0.7365], ["O", 0.8735, 0.1741, 0.3641], ["O", 0.5415, 0.7156, 0.4754], ["Zr", 0.6604, 0.9215, 0.4553], ["O", 0.6994, 0.9304, 0.6551], ["O", 0.0645, 0.7601, 0.7006], ["O", 0.6619, 0.4473, 0.73], ["Zr", 0.8614, 0.0405, 0.6041], ["O", 0.1869, 0.7195, 0.475], ["O", 0.2964, 0.3219, 0.4521], ["O", 0.5471, 0.6357, 0.6952], ["O", 0.5867, 0.5178, 0.5941], ["O", 0.2179, 0.7254, 0.8345], ["O", 0.5687, 0.4717, 0.4919], ["O", 0.7042, 0.2781, 0.7871], ["O", 0.1949, 0.4559, 0.6437], ["O", 0.0075, 0.9828, 0.584], ["O", 0.0914, 0.1268, 0.3837], ["O", 0.8099, 0.7725, 0.7611], ["Zr", 0.016, 0.5843, 0.5084], ["O", 0.3585, 0.9222, 0.426], ["O", 0.0861, 0.6723, 0.3696], ["O", 0.4699, 0.0147, 0.6746], ["O", 0.5154, 0.8537, 0.7362], ["Zr", 0.5929, 0.5907, 0.323], ["O", 0.5045, 0.289, 0.6352], ["O", 0.3668, 0.2856, 0.8135], ["Ta", 0.4679, 0.9574, 0.2885], ["O", 0.9637, 0.7589, 0.8482], ["Zr", 0.6282, 0.6733, 0.5384], ["O", 0.2755, 0.0786, 0.3663], ["Zr", 0.5683, 0.0792, 0.7458], ["O", 0.5643, 0.0326, 0.4871], ["Zr", 0.9222, 0.1595, 0.7254], ["O", 0.8444, 0.7275, 0.6499], ["O", 0.8954, 0.4713, 0.6536], ["Zr", 0.6822, 0.4637, 0.4296], ["O", 0.7008, 0.2914, 0.4479], ["O", 0.3713, 0.8004, 0.5468], ["O", 0.7768, 0.6011, 0.3682], ["O", 0.5575, 0.4207, 0.2872], ["O", 0.1533, 0.8489, 0.6117], ["O", 0.621, 0.2743, 0.5517], ["Ta", 0.3748, 0.7647, 0.7958], ["Zr", 0.5772, 0.348, 0.8006], ["O", 0.1506, 0.9688, 0.2524], ["O", 0.2804, 0.24, 0.5615], ["Zr", 0.1595, 0.3071, 0.5156], ["O", 0.7163, 0.1169, 0.5836], ["O", 0.5144, 0.7079, 0.5979], ["O", 0.0089, 0.8547, 0.3356], ["Zr", 0.665, 0.954, 0.8387], ["O", 0.7003, 0.2181, 0.691], ["O", 0.9546, 0.6995, 0.5466], ["O", 0.1422, 0.4705, 0.5381], ["Zr", 0.2742, 0.8676, 0.6721], ["Zr", 0.546, 0.4611, 0.6745], ["O", 0.5239, 0.1108, 0.3352], ["Zr", 0.3066, 0.6273, 0.5791], ["Zr", 0.0046, 0.3896, 0.6058], ["O", 0.4271, 0.5892, 0.3031], ["O", 0.3679, 0.8575, 0.2271], ["O", 0.7672, 0.8876, 0.5451], ["O", 0.819, 0.1084, 0.4772], ["O", 0.2868, 0.8524, 0.7508], ["O", 0.6606, 0.5375, 0.8357], ["O", 0.0585, 0.3244, 0.4524], ["Zr", 0.7469, 0.2173, 0.5134], ["Zr", 0.2564, 0.1457, 0.7443], ["O", 0.26, 0.2154, 0.2889], ["O", 0.7801, 0.7155, 0.4885], ["O", 0.3715, 0.5067, 0.5268], ["O", 0.2359, 0.0542, 0.6745], ["O", 0.3572, 0.3604, 0.7066], ["O", 0.9494, 0.0229, 0.6817], ["O", 0.369, 0.8076, 0.3308], ["O", 0.8199, 0.9441, 0.4113], ["Zr", 0.8433, 0.4108, 0.7304], ["O", 0.7206, 0.1111, 0.8867], ["O", 0.1071, 0.9568, 0.7675], ["O", 0.8937, 0.5667, 0.4482], ["O", 0.4995, 0.7601, 0.8418], ["O", 0.7121, 0.7854, 0.3143], ["Zr", 0.9491, 0.8584, 0.7053], ["Zr", 0.2104, 0.0496, 0.5929], ["O", 0.6359, 0.9803, 0.2768], ["Zr", 0.266, 0.731, 0.4001], ["Ta", 0.9616, 0.7273, 0.3869], ["O", 0.8904, 0.3986, 0.5432], ["O", 0.0339, 0.8677, 0.4379], ["O", 0.4467, 0.1671, 0.7571], ["Zr", 0.5302, 0.1233, 0.4151], ["O", 0.9508, 0.0455, 0.294], ["O", 0.7658, 0.8533, 0.8614], ["O", 0.1057, 0.6072, 0.5946], ["Ta", 0.4101, 0.5169, 0.4501], ["Zr", 0.9735, 0.6679, 0.6242], ["O", 0.1204, 0.2244, 0.7485], ["O", 0.9966, 0.2214, 0.5652], ["O", 0.7569, 0.0587, 0.7723], ["Zr", 0.9505, 0.8782, 0.511], ["Zr", 0.3442, 0.9329, 0.5078], ["O", 0.5859, 0.2543, 0.8761], ["Zr", 0.215, 0.4253, 0.7185], ["Zr", 0.585, 0.1623, 0.622], ["Ta", 0.5349, 0.7803, 0.6698], ["O", 0.539, 0.3065, 0.3862], ["Zr", 0.2153, 0.0925, 0.4396], ["Ta", 0.112, 0.0534, 0.3129], ["O", 0.0548, 0.0951, 0.4828], ["O", 0.5046, 0.9761, 0.8166], ["O", 0.4026, 0.1432, 0.47], ["Ta", 0.9589, 0.1544, 0.4206], ["Zr", 0.7673, 0.9742, 0.3312], ["O", 0.9448, 0.575, 0.7731], ["O", 0.4152, 0.0906, 0.2539], ["O", 0.3941, 0.0537, 0.5785], ["O", 0.302, 0.5907, 0.7615], ["H", 0.402, 0.6572, 0.3083], ["H", 0.3223, 0.0443, 0.2396], ["H", 0.3364, 0.762, 0.2266], ["H", 0.1005, 0.8718, 0.2516], ["H", 0.3403, 0.344, 0.8302], ["H", 0.5256, 0.2244, 0.9058], ["H", 0.6368, 0.2049, 0.8776], ["H", 0.7971, 0.1549, 0.9097]]}, "structure_after_r2scan": {"lattice_angstrom": [[11.424, 0.0, 0.0], [-5.712, 9.894, 0.0], [0.0, 0.0, 25.685]], "sites_fractional": [["W", 0.1084, 0.5974, 0.0556], ["Se", 0.777, 0.2669, 0.9927], ["Se", 0.7759, 0.2651, 0.1217], ["W", 0.2755, 0.9314, 0.0558], ["Se", 0.9417, 0.5982, 0.9909], ["Se", 0.9435, 0.5993, 0.1213], ["W", 0.1096, 0.0983, 0.0564], ["Se", 0.7757, 0.765, 0.9913], ["Se", 0.7767, 0.7654, 0.1215], ["W", 0.2762, 0.4319, 0.0565], ["Se", 0.9426, 0.0985, 0.9916], ["Se", 0.943, 0.098, 0.1218], ["W", 0.4423, 0.7645, 0.0563], ["Se", 0.1093, 0.4307, 0.9912], ["Se", 0.1098, 0.4325, 0.1215], ["W", 0.4431, 0.266, 0.0565], ["Se", 0.1091, 0.932, 0.9909], ["Se", 0.1097, 0.9314, 0.1211], ["W", 0.6093, 0.5986, 0.0567], ["Se", 0.2762, 0.2654, 0.9914], ["Se", 0.2761, 0.2649, 0.1217], ["W", 0.7759, 0.9316, 0.0565], ["Se", 0.4429, 0.5982, 0.9913], ["Se", 0.4425, 0.5986, 0.1217], ["W", 0.6094, 0.0979, 0.0565], ["Se", 0.2759, 0.7645, 0.9907], ["Se", 0.2738, 0.7633, 0.1202], ["W", 0.776, 0.433, 0.0568], ["Se", 0.4431, 0.0989, 0.9915], ["Se", 0.4421, 0.0983, 0.121], ["W", 0.943, 0.7653, 0.056], ["Se", 0.6098, 0.4331, 0.9916], ["Se", 0.609, 0.432, 0.122], ["W", 0.9434, 0.2652, 0.0569], ["Se", 0.6086, 0.9304, 0.9916], ["Se", 0.6091, 0.9314, 0.1216], ["Zr", 0.0976, 0.7615, 0.7852], ["Zr", 0.4873, 0.3249, 0.5503], ["O", 0.563, 0.5718, 0.4041], ["O", 0.1885, 0.9796, 0.5149], ["O", 0.3297, 0.6044, 0.4173], ["O", 0.5813, 0.9053, 0.392], ["O", 0.3572, 0.7048, 0.6623], ["O", 0.911, 0.2205, 0.6524], ["Ta", 0.8107, 0.7292, 0.8196], ["Zr", 0.4501, 0.2666, 0.3177], ["O", 0.0103, 0.3777, 0.7294], ["O", 0.8661, 0.1717, 0.3683], ["O", 0.5488, 0.7231, 0.4839], ["Zr", 0.662, 0.9253, 0.4607], ["O", 0.6989, 0.9361, 0.6498], ["O", 0.0719, 0.7519, 0.698], ["O", 0.6647, 0.4421, 0.7264], ["Zr", 0.8658, 0.0507, 0.6033], ["O", 0.2252, 0.736, 0.4782], ["O", 0.2968, 0.3372, 0.4514], ["O", 0.5851, 0.6437, 0.6957], ["O", 0.5927, 0.5129, 0.5936], ["O", 0.2201, 0.7288, 0.8326], ["O", 0.5649, 0.481, 0.4938], ["O", 0.7099, 0.2833, 0.786], ["O", 0.1999, 0.4438, 0.6399], ["O", 0.0173, 0.9982, 0.5834], ["O", 0.0926, 0.1259, 0.385], ["O", 0.8572, 0.7836, 0.7516], ["Zr", 0.04, 0.5941, 0.5022], ["O", 0.3619, 0.9526, 0.4293], ["O", 0.1221, 0.7031, 0.3741], ["O", 0.4571, 0.9962, 0.6692], ["O", 0.5289, 0.8508, 0.7375], ["Zr", 0.6123, 0.6178, 0.3263], ["O", 0.4869, 0.2762, 0.6339], ["O", 0.3742, 0.2897, 0.8159], ["Ta", 0.4807, 0.9937, 0.2864], ["O", 0.9743, 0.7649, 0.8453], ["Zr", 0.6403, 0.6732, 0.542], ["O", 0.3259, 0.1287, 0.3797], ["Zr", 0.5587, 0.069, 0.7423], ["O", 0.5676, 0.0466, 0.486], ["Zr", 0.9254, 0.1664, 0.7249], ["O", 0.8702, 0.7544, 0.642], ["O", 0.888, 0.4724, 0.6509], ["Zr", 0.7059, 0.5018, 0.4351], ["O", 0.7044, 0.3179, 0.4543], ["O", 0.3678, 0.8221, 0.5665], ["O", 0.8006, 0.6299, 0.3701], ["O", 0.5646, 0.4487, 0.2889], ["O", 0.1573, 0.8686, 0.6157], ["O", 0.6389, 0.289, 0.5576], ["Ta", 0.3773, 0.7628, 0.7966], ["Zr", 0.5836, 0.3508, 0.7999], ["O", 0.1624, 0.0079, 0.2489], ["O", 0.2796, 0.2505, 0.5598], ["Zr", 0.1636, 0.3248, 0.5176], ["O", 0.7184, 0.1199, 0.5808], ["O", 0.5245, 0.7064, 0.5989], ["O", 0.0384, 0.8823, 0.3353], ["Zr", 0.669, 0.9585, 0.836], ["O", 0.6889, 0.2133, 0.6893], ["O", 0.9869, 0.7115, 0.5427], ["O", 0.1453, 0.4931, 0.5411], ["Zr", 0.2705, 0.8242, 0.6651], ["Zr", 0.5468, 0.4539, 0.6723], ["O", 0.5419, 0.1368, 0.3395], ["Zr", 0.3182, 0.6326, 0.583], ["Zr", 0.0105, 0.4009, 0.6107], ["O", 0.4531, 0.632, 0.3109], ["O", 0.396, 0.9099, 0.2206], ["O", 0.7797, 0.8912, 0.5417], ["O", 0.8193, 0.1198, 0.4774], ["O", 0.2937, 0.8412, 0.7449], ["O", 0.6732, 0.5455, 0.8269], ["O", 0.0561, 0.3332, 0.4542], ["Zr", 0.7606, 0.2384, 0.515], ["Zr", 0.2628, 0.1559, 0.7474], ["O", 0.2647, 0.2369, 0.2994], ["O", 0.7916, 0.7039, 0.4905], ["O", 0.3636, 0.5126, 0.5268], ["O", 0.2024, 0.0727, 0.6756], ["O", 0.3644, 0.3695, 0.7082], ["O", 0.9397, 0.028, 0.6806], ["O", 0.3687, 0.8424, 0.3247], ["O", 0.824, 0.9506, 0.4168], ["Zr", 0.8417, 0.4139, 0.7292], ["O", 0.7238, 0.1123, 0.8848], ["O", 0.1283, 0.9625, 0.7666], ["O", 0.921, 0.583, 0.4438], ["O", 0.5022, 0.7673, 0.8446], ["O", 0.7432, 0.8061, 0.3115], ["Zr", 0.9966, 0.8913, 0.6945], ["Zr", 0.2198, 0.0669, 0.5962], ["O", 0.6433, 0.9981, 0.2811], ["Zr", 0.3102, 0.7702, 0.3988], ["Ta", 0.988, 0.7492, 0.3856], ["O", 0.9047, 0.4226, 0.5448], ["O", 0.0408, 0.8795, 0.4383], ["O", 0.4493, 0.1691, 0.7539], ["Zr", 0.5237, 0.1615, 0.419], ["O", 0.9491, 0.065, 0.2927], ["O", 0.7763, 0.8607, 0.8461], ["O", 0.1337, 0.6273, 0.6129], ["Ta", 0.42, 0.531, 0.4519], ["Zr", 0.9748, 0.6683, 0.6209], ["O", 0.1232, 0.2316, 0.7495], ["O", 0.9968, 0.2373, 0.5643], ["O", 0.7572, 0.069, 0.7692], ["Zr", 0.9608, 0.8847, 0.5117], ["Zr", 0.3532, 0.9414, 0.5119], ["O", 0.5846, 0.2512, 0.8747], ["Zr", 0.2208, 0.4299, 0.7176], ["Zr", 0.5839, 0.1574, 0.6215], ["Ta", 0.5535, 0.7772, 0.6727], ["O", 0.5656, 0.35, 0.3877], ["Zr", 0.2265, 0.1148, 0.4453], ["Ta", 0.1045, 0.071, 0.3108], ["O", 0.0574, 0.107, 0.4843], ["O", 0.5046, 0.977, 0.8135], ["O", 0.418, 0.1874, 0.4795], ["Ta", 0.9611, 0.1589, 0.4236], ["Zr", 0.7588, 0.9747, 0.3358], ["O", 0.9432, 0.5744, 0.772], ["O", 0.4279, 0.1299, 0.257], ["O", 0.4013, 0.0784, 0.5737], ["O", 0.3104, 0.5879, 0.7643], ["H", 0.4154, 0.69, 0.3163], ["H", 0.3362, 0.0857, 0.2412], ["H", 0.3655, 0.8148, 0.2172], ["H", 0.1198, 0.9124, 0.2421], ["H", 0.3502, 0.3479, 0.8346], ["H", 0.5187, 0.2148, 0.9026], ["H", 0.6375, 0.2037, 0.8766], ["H", 0.7962, 0.1596, 0.9094]]}, "definitions": "The barrier for holes is the channel's valence edge less the insulator's, and that for electrons is the insulator's conduction edge less the channel's. By our own rule, the glass's valence edge passes over one filled level for every 20 anions, which in oxides usually puts it 0.2 to 0.7 eV under the highest, and with nitrogen can put it further. Its conduction edge passes over up to as many empty levels that are spread over fewer than ten atoms.", "run_times": ["r²SCAN and HSE06 on the channel in our DFT code, 2 runs (3 to 12 atoms): 24 to 45 s each on 16 vCPUs (AMD EPYC, Intel Xeon).", "melt, quench and vibrations of the glass with PET-MAD, 6 runs (93 atoms): 1,764 to 1,951 s each on 4 vCPUs (AMD EPYC).", "r²SCAN relaxation of the glass in our DFT code, 6 runs (93 atoms): 109 to 373 s each on 16 vCPUs (AMD EPYC, Intel Xeon).", "levels of the glass in our DFT code, once with HSE06 and twice with dielectric-dependent PBE0, 6 runs (93 atoms): 173 to 375 s each on 16 vCPUs (AMD EPYC).", "melt and quench of the film with PET-MAD, 16 runs (136 atoms): 1,748 to 2,314 s each on 4 vCPUs (AMD EPYC).", "relaxation of the sheet on the film with PET-MAD and D3, 16 runs (172 atoms): 433 to 1,012 s each on 4 vCPUs (AMD EPYC).", "r²SCAN+rVV10 relaxation of the stack in our DFT code, 16 runs (172 atoms): 80 to 228 s each on 16 vCPUs (AMD EPYC, Intel Xeon)."]}